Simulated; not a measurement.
{"formula": "Nb3TeI7", "space_group": "P3m1", "property": "relaxed structure and formation energy", "method": {"name": "r²SCAN+rVV10", "program": "our DFT code", "known_error": "On layered crystals in our tests, it missed measured formation enthalpies by 0.08 eV per atom and volumes by 1.9% on average. Its competing phases and elements may have used any of our builds. Put on one zero, their energies agreed within 0.13 meV per atom in nine of ten, but about one magnetic run in fifty ended in another state."}, "notes": ["A learned potential took the relaxation's first steps, and DFT finished it. No distortion of lower symmetry was looked for, except any that an order of spins or orbitals brings, so the crystal may be unstable against one.", "The values with spin–orbit coupling rest on a further run, with no atom moved. All the others leave it out. In our tests on six compounds, our DFT code and VASP differed by 0.01 eV per atom on average in the coupling's effect on the formation energy.", "The hull is built from a list of measured and predicted phases of these elements, in the same method. Most of those were relaxed by a learned potential and then loosely by DFT, which in a few left the potential's cell as it was.", "In our tests the cohesive energies of 22 transition metals missed by 0.4 eV per atom on average, and a compound carries its elements' errors in proportion.", "A label such as I1 counts that element's sites, in the structure's order.", "The formation energy is relative to bcc Nb, trigonal Te and solid I₂."], "caution": "Some of these results are doubtful; see the notes after them.", "values": {"formation_energy_eV_per_atom": -0.675, "energy_above_hull_meV_per_atom": 0, "cohesive_energy_eV_per_atom": 3.67, "band_gap_eV": 0.62, "gap_is_direct": true, "least_direct_gap_eV": 0.62, "density_g_per_cm3": 6.07, "volume_Å3_per_atom": 32.18, "magnetic_order": "none", "formation_energy_with_spin_orbit_eV_per_atom": -0.661, "band_gap_with_spin_orbit_eV": 0.55, "least_direct_gap_with_spin_orbit_eV": 0.55, "dimensions_of_bonding": 2, "is_polar": true, "nearest_neighbours_Å": {"Nb–Te": 2.71, "Nb–I": 2.75}, "neighbours": {"Nb": "1 Te at 2.71 Å, 5 I (2 at 2.75, 2 at 2.93 and 1 at 3.06 Å) and 2 Nb at 3.04 Å [NbTeI₅ octahedron, uneven bonds, angles 78 to 111°]", "Te": "3 Nb at 2.71 Å", "I1": "3 Nb at 3.06 Å", "I2": "2 Nb at 2.93 Å (105° apart)", "I3": "2 Nb at 2.75 Å (67° apart)"}, "lowest_mixture_of_other_formulas": [{"formula": "Nb3I8", "space_group": "R-3m", "share_of_atoms": 0.8, "formation_energy_eV_per_atom": -0.658, "structure_is_from": "the Materials Project"}, {"formula": "NbTe2", "space_group": "C2/m", "share_of_atoms": 0.109, "formation_energy_eV_per_atom": -0.547, "structure_is_from": "the Materials Project"}, {"formula": "NbTeI3", "space_group": "P2/c", "share_of_atoms": 0.091, "formation_energy_eV_per_atom": -0.554, "structure_is_from": "the Materials Project"}], "energy_above_that_mixture_meV_per_atom": -39}, "structure": {"cell": {"a": 7.67, "c": 6.949}, "sites": [["Nb", "3d", 0.132, 0.868, 0], ["Te", "1a", 0, 0, 0.2971], ["I", "1b", "1/3", "2/3", 0.7865], ["I", "3d", 0.5012, 0.4988, 0.2229], ["I", "3d", 0.8309, 0.1691, 0.7363]], "relaxed_in": "r²SCAN+rVV10", "before_relaxation": {"source": "a calculated one from the Materials Project", "space_group": "P3m1", "cell": {"a": 7.735, "c": 7.153}, "sites": [["Nb", "3d", 0.1317, 0.8683, 0], ["Te", "1a", 0, 0, 0.2892], ["I", "1b", "1/3", "2/3", 0.792], ["I", "3d", 0.5003, 0.4997, 0.2179], ["I", "3d", 0.8317, 0.1683, 0.7425]]}}, "notes_on_the_results": {"notes": ["With a gap as narrow as this crystal's, r²SCAN+rVV10 can put the wrong valley lowest, as it does in Ge.", "Through its 1 Te and 5 I, Nb shares edges with 4 Nb.", "The strongest bonds, judged by their lengths, form layers, and the shortest contact between those is Te–I at 3.79 Å.", "Another structure of this formula, one from the Materials Project in space group P6_3mc, lies 1 meV per atom below the crystal, which counts as a tie, and has nearly the same volume.", "No lower state came from starting with parallel or opposed spins.", "The band gap is direct, at Γ.", "Spin–orbit coupling changes the gap by at most a third, and on average narrows the direct gaps by under a third of the least one, so the bands are taken not to be inverted by it.", "At its size, the gap in r²SCAN+rVV10 is typically 20 to 40% too narrow, by our tests, and can be under half the real one."]}, "run_times": {"relaxation_and_ground_state": ["Our DFT code, r²SCAN+rVV10 single point, 4 runs (11 atoms): from 15 s (48 k-points, light settings) to 32 s (36 k-points, spin-polarised) on 4 vCPUs (AMD EPYC), summing to 90 s.", "Our DFT code, r²SCAN+rVV10 single point (11 atoms, 48 k-points, spin-polarised, light settings): 12 s on 16 vCPUs (AMD EPYC).", "Our DFT code, r²SCAN+rVV10 relaxation, 2 runs (11 atoms): 13 s (150 k-points, 2 steps) and 15 s (4×4×4 k-mesh, 7 steps) on 16 vCPUs (AMD EPYC).", "Our DFT code, r²SCAN+rVV10 single point with band energies (11 atoms, 80 k-points, bands at 51 k-points): 16 s on 16 vCPUs (AMD EPYC).", "Our DFT code, r²SCAN+rVV10 single point with band energies (11 atoms, 80 k-points, bands at 10 k-points): 23 s on 4 vCPUs (AMD EPYC).", "Our DFT code, r²SCAN+rVV10+SOC single point with band energies, 2 runs (11 atoms, 48 k-points): 15 s (with a search for the band edges over many further k-points) and 25 s (bands at 7 k-points) on 16 vCPUs (AMD EPYC).", "Together these used 33 vCPU-minutes."]}}